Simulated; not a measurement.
{"formula": "Ag6InSb", "space_group": "P-6m2", "property": "Mössbauer parameters", "of": {"nucleus": "121Sb"}, "method": {"name": "r²SCAN", "program": "dft", "known_error": "In our tests its isomer shifts missed 16 measured ones by 0.5 mm/s on average, and its quadrupole couplings missed 83 measured ones of various elements, three of them Sb's, by 10% in the median."}, "notes": ["The parameters are for atoms at rest. Velocities are for the γ ray of 37.13 keV. The coupling is eQVzz, for the ground level's tabulated quadrupole moment Q of −543 mb (Stone, IAEA, INDC(NDS)-0833, 2021).", "The isomer shift is against InSb, from the density at the nucleus by a straight line that is fitted to the measured shifts of 16 sites. In our tests that line put InSb itself at +0.47 mm/s, and not at zero. How well it ranks similar crystals hasn't been tested.", "Spin–orbit coupling is left out, which can move the gradients at and beside In and Sb. In our tests it moved some heavy elements' by next to nothing, and Bi's in Bi₂Se₃ by over half."], "values": {"sites": {"Sb": {"isomer_shift_mm_per_s": -1.7, "quadrupole_coupling_mm_per_s": 2.63, "Vzz_1e21_V_per_m2": -6.0, "asymmetry": 0, "Vzz_axis": "along c"}}}, "structure": {"cell": {"a": 6.055, "c": 4.774}, "sites": [["Ag", "3j", 0.506, 0.494, 0], ["Ag", "3k", 0.8322, 0.1678, 0.5], ["In", "1a", 0, 0, 0], ["Sb", "1d", "1/3", "2/3", 0.5]], "relaxed_in": "r²SCAN", "starting_structure": "a calculated one from the Alexandria database"}, "ground_state": {"method": "r²SCAN", "program": "dft", "energy_above_hull_meV_per_atom": 67, "magnetic_order": "none"}, "notes_on_the_results": {"notes": ["By Löwdin's projections, Sb's valence shell holds 1.84 s and 3.85 p electrons, of which the p orbital along the axis of Vzz holds 1.34 electrons, and the two across it 1.26 each on average. These counts move charge from anions to cations, so they compare only between sites with like neighbours, and to about 0.03 electron. In our tests an imbalance of under 0.2 electron followed the gradient poorly. In a few test crystals an s electron was worth about −19 mm/s of shift, and a p electron +1."]}, "run_times": {"this_property": ["r²SCAN single point with electric field gradients (8 atoms, 3,332 k-points): 17 s on 16 vCPUs (AMD EPYC).", "r²SCAN single point with electric field gradients (8 atoms, 1,573 k-points): 37 s on 4 vCPUs (AMD EPYC).", "r²SCAN single point (8 atoms, 640 k-points): 28 s on 4 vCPUs (AMD EPYC).", "Together these used 8.9 vCPU-minutes."]}}